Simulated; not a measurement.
{"formula": "Na2CaP2O7", "space_group": "P-1", "property": "refractive index and optical absorption", "method": {"name": "r²SCAN by independent particles, moved to HSE06's gap, without excitons, local fields, phonons or spin–orbit coupling", "program": "dft", "known_error": "In our tests on 54 crystals with direct gaps over 1.2 eV, it missed the refractive index measured below the gap by 3% on average, while Abbe numbers were about a quarter too high, and absorption near the edge was often only half the measured."}, "notes": ["The onsets share the error of HSE06's gap. In our tests on 19 crystals other than halides to which it gave over 6 eV, HSE06 missed the measured gap, mostly an edge of absorption, by 0.65 eV on average, and was usually too narrow.", "The remaining notes are on the crystal's structure and ground state.", "The gap in r²SCAN is typically 20 to 30% too narrow, by our tests."], "values": {"refractive_index_at_long_wavelengths": 1.55, "electronic_permittivity": 2.4, "refractive_index_at_589_nm": 1.56, "refractive_index_at_589_nm_by_polarisation": {"at 22° from b": 1.55, "at 36° from a": 1.56, "at 54° from a": 1.56}, "birefringence_at_long_wavelengths": 0.011, "birefringence_at_589_nm": 0.012, "abbe_number": 77, "onset_of_direct_absorption_at_1_per_μm_eV": 7.82, "onset_above_band_gap_eV": 0.9, "onset_of_direct_absorption_at_10_per_μm_eV": 8.66, "direct_absorption_at_589_nm_per_μm": 0, "efficiency_of_an_ideal_solar_cell_0.5_μm_thick_by_direct_absorption_percent": 0.0}, "structure": {"cell": {"a": 5.393, "b": 7.084, "c": 8.847, "alpha": 68.86, "beta": 89.38, "gamma": 89.13}, "sites": [["Na", "2i", 0.2366, 0.3695, 0.0524], ["Na", "2i", 0.27, 0.2948, 0.4844], ["Ca", "2i", 0.2339, 0.7499, 0.2172], ["P", "2i", 0.2474, 0.6179, 0.6727], ["P", "2i", 0.2914, 0.9286, 0.8102], ["O", "2i", 0.0113, 0.4473, 0.2618], ["O", "2i", 0.1592, 0.1323, 0.7488], ["O", "2i", 0.1656, 0.7695, 0.9535], ["O", "2i", 0.2722, 0.8531, 0.6563], ["O", "2i", 0.2825, 0.6294, 0.4989], ["O", "2i", 0.4329, 0.0546, 0.1639], ["O", "2i", 0.4554, 0.5021, 0.7845]], "relaxed_in": "r²SCAN", "starting_structure": "a measured one from the Crystallography Open Database"}, "ground_state": {"method": "r²SCAN", "program": "dft", "energy_above_hull_meV_per_atom": 1, "magnetic_order": "none"}, "notes_on_the_results": {"notes": ["Every transition is moved up by 1.11 eV, which makes the least direct gap 6.97 eV, as in HSE06. The band gap in HSE06 is 6.92 eV, and without phonons nothing is absorbed between the two.", "The transition across r²SCAN's least direct gap, at Γ, is weak: its Kane energy 2|p|²/m is 0.12 eV, as a mean over polarisations. That is summed over the 2 transitions within about 0.03 eV of the lowest. The first transition at that point whose mean Kane energy is 1 eV or more lies 0.93 eV higher.", "Direct absorption that is under 1 per μm, but can still matter in a thick piece, begins at the least direct gap of 6.97 eV.", "Some polarisation reaches 1 per μm at 7.60 eV, and at 7.91 eV all of them do, a spread of 0.31 eV. The first polarisation lies at 18° from a and the last at 48° from b, 85° apart.", "Up to 14 eV, the mean ε₂, smoothed, has a peak of 3.1 at 11.3 eV."]}, "run_times": {"this_property": ["HSE06 single point with band energies (24 atoms, 18 k-points, bands at 8 k-points): 25 s on 16 vCPUs (AMD EPYC).", "r²SCAN single point with independent-particle optics, 2 runs (24 atoms, 60 k-points): 15 s (1 k-point for the optics, 58 empty bands) and 5.0 min (84 empty bands) on 16 vCPUs (AMD EPYC).", "Together these used 91 vCPU-minutes."]}}